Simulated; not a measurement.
{"formula": "Bi2O3", "space_group": "P2_1/c", "property": "point defect", "of": {"defect": "interstitial H"}, "method": {"name": "HSE06 supercell at one k-point, with the atoms held where r²SCAN left them after a search in PBEsol, and corrected for its size", "program": "VASP 6.6.1, with our DFT code for the band gap and the permittivities, and pydefect 0.10.1 for the correction", "known_error": "Hydrogen's levels were 0.09 eV from measured ones on average in eight semiconductors, though in wide gaps it came out deep where a shallow state is also seen."}, "notes": ["Charges from +1 to −1 were calculated, in a supercell of 80 atoms whose images lie 11.9 Å apart. There, at one mean-value k-point, away from Γ, VASP relaxed 13 defect structures with PBEsol, and then, with r²SCAN, the best at each charge that the defect held. A relaxation stops, often at its first step in the second functional, once it is predicted to gain under 4 meV more in the first or 8 meV in the second, and that gain is counted. One that runs out of steps may have up to 50 meV left. The size correction (after Kumagai and Oba) uses a static permittivity of 22 to 86 by axis.", "Only its likeliest places were calculated, so a lower one may have been missed. Only the nearest neighbours are listed, so longer bonds may be left out.", "In such a compound of Bi, HSE06's gap may be too wide as well as too narrow, and the levels' depths err with it.", "The remaining notes are on the crystal's structure and ground state.", "With spin–orbit coupling a gap in r²SCAN is usually too narrow, so it needn't be nearer the real one than the gap without."], "caution": "The crystal's structure or ground state is in some doubt; see the notes after the results.", "values": {"host_band_gap_eV": 3.34, "stable_charges": [1, -1], "transition_levels": [{"charges": "+1/-1", "above_valence_band_eV": 2.59, "below_conduction_band_eV": 0.74}]}, "structure": {"cell": {"a": 9.309, "b": 7.342, "c": 10.114, "beta": 102.54}, "sites": [["Bi", "4e", 0.073, 0.1275, 0.1643], ["Bi", "4e", 0.2103, 0.5943, 0.0732], ["Bi", "4e", 0.2909, 0.1152, 0.9335], ["Bi", "4e", 0.4149, 0.5958, 0.8189], ["O", "4e", 0.0712, 0.1324, 0.825], ["O", "4e", 0.2163, 0.5614, 0.5748], ["O", "4e", 0.2217, 0.0466, 0.3434], ["O", "4e", 0.2683, 0.1966, 0.6136], ["O", "4e", 0.3068, 0.6419, 0.2838], ["O", "4e", 0.4187, 0.6481, 0.0304]], "relaxed_in": "r²SCAN", "starting_structure": "a calculated one from the Materials Project"}, "ground_state": {"method": "r²SCAN", "program": "our DFT code", "energy_above_hull_meV_per_atom": 10, "magnetic_order": "none"}, "notes_on_the_results": {"notes": ["VASP then ran HSE06 on four of the defect's structures and on the perfect cell, with the atoms held. Those are the states that were stable in r²SCAN or might become so, and the hybrid hasn't tested any other charge. The valence-band top is the perfect cell's highest level, moved by r²SCAN's step from its k-point to the true top, and the gap of 3.3 eV is HSE06's by our DFT code. These values leave out spin–orbit coupling, which narrows the ground state's gap by 0.24 eV.", "As the Fermi level rises through the gap, the defect's charge goes from +1 to −1. (+1/−1) lies 2.59 eV above the valence-band top and 0.74 eV below the conduction-band bottom. It takes more than one electron at once (negative U), and there the charge 0 lies 0.35 eV higher.", "Counting from the valence-band top, the study from r²SCAN's energies, in the same gap, has (+1/−1) at 2.46 eV.", "At a charge of +1, it has 1 O at 0.97 Å. At a charge of −1, it has 2 Bi at 1.92 to 2.34 Å.", "The remaining notes are on the crystal's structure and ground state.", "The crystal lies 10 meV per atom above another structure of this formula, a measured one (COD 1526458) in space group P2_1/c too but with its atoms arranged differently.", "The ground state's band edges weren't searched for again with spin–orbit coupling, so its gap with that may be too wide.", "Without spin–orbit coupling, a wide gap in r²SCAN of an oxide of Bi is typically within about 10% of the measured edge of absorption."]}, "run_times": {"this_property": ["Our DFT code, r²SCAN single point, 2 runs (40 atoms): 8 s (18 k-points) and 15 s (60 k-points) on 16 vCPUs (AMD EPYC).", "Our DFT code, HSE06 single point with band energies (40 atoms, 18 k-points, bands at 3 k-points): 5.5 min on 32 vCPUs (AMD EPYC).", "Our DFT code, r²SCAN single point with band energies (40 atoms, 36 k-points, bands at 4 k-points): 13 s on 16 vCPUs (AMD EPYC).", "Our DFT code, r²SCAN DFPT Γ-point phonons, permittivity and Born charges with their ground state (40 atoms, 24 k-points, further k-points of its own for the field's response): 4.1 min on 16 vCPUs (AMD EPYC).", "Our DFT code, r²SCAN DFPT Γ-point phonons with their ground state (40 atoms, 90 k-points): 15 min on 16 vCPUs (AMD EPYC).", "pydefect, finite-size charge corrections, 23 runs: 2 to 3 s each on 4 vCPUs (AMD EPYC), summing to 56 s.", "Its runs, timed or not, include those on the perfect crystal, and the semilocal search for the defect's structures."]}}